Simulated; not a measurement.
{"formula": "Ag2PdO2", "space_group": "Immm", "property": "lattice thermal conductivity", "of": {"temperature_K": 300}, "method": {"name": "the phonons' Boltzmann equation with three-phonon, four-phonon and isotope scattering, and wave-like tunnelling between branches, on forces from r²SCAN", "program": "The DFT code, phono3py 4.13 and FourPhonon 1.3, with our own scripts for the force constants", "known_error": "In our test of r²SCAN near 300 K on 7 crystals with such strongly damped phonons, it was typically a factor of 1.4 from the measured value, and mostly too low."}, "notes": ["The conductivity is a mean over directions, for the perfect lattice as it is at 0 K, whether or not that survives to this temperature.", "The force constants were fitted to the forces in 138 randomly displaced supercells, without the long-range forces of Born charges, for which the crystal's gap in r²SCAN is too narrow.", "The strongest bonds set the cubic forces' share, which says little of a loosely held atom.", "The carriers' medians are weighted by the heat that each mode carries, and that of the free path needn't be the product of the other two. These medians follow whichever modes still carry the heat, so more scattering can raise them.", "The carriers' speed along a direction is only its part that way, and the figures that name no direction are of the mean.", "Branches are counted from the lowest at each wavevector.", "The phonons' mesh has 2,470 wavevectors, and a listed mode's share of the heat is that of all its equivalent wavevectors together. The modes nearest Γ also stand for the longer waves that the mesh misses, so their shares, and those of the lowest frequencies, depend on the mesh. The four-phonon rates are sampled at random, so the lifetime and share of a mode that is scattered mostly that way can be far off.", "Tunnelling between branches is in the conductivity, and is left out of the shares of the heat and of the medians.", "The grains' walls are taken to scatter every phonon. The values by axis within one grain have the bulk crystal's tunnelling.", "Wavevectors q are in the reciprocal axes of the conventional cell.", "The remaining notes are on the crystal's structure and ground state.", "r²SCAN puts Cu's and Ag's filled d levels too high, so such a compound's gap is typically 0.8 to 1.5 eV too narrow, and can close."], "caution": "Some of these results are doubtful; see the notes after them.", "structure": {"cell": {"a": 3.01, "b": 4.554, "c": 9.938}, "sites": [["Ag", "4i", 0, 0, 0.3576], ["Pd", "2a", 0, 0, 0], ["O", "4j", 0.5, 0, 0.1392]], "relaxed_in": "r²SCAN", "starting_structure": "a measured one from the Crystallography Open Database"}, "values": {"conductivity_W_per_m_K": 4.7, "conductivity_by_axis_W_per_m_K": {"a": 9.4, "b": 4.0, "c": 0.75}, "isotopically_pure_conductivity_W_per_m_K": 4.8, "conductivity_in_100_nm_grains_W_per_m_K": 4.4, "conductivity_by_axis_within_one_100_nm_grain_W_per_m_K": {"a": 8.7, "b": 3.8, "c": 0.68}, "frequency_below_which_heat_is_carried_in_100_nm_grains_cm-1": {"50%": 114, "90%": 255}, "percent_of_heat_by_the_lowest_three_branches_in_100_nm_grains": 23, "lattice_thermal_diffusivity_mm2_per_s": 1.8, "isochoric_heat_capacity_MJ_per_m3_K": 2.67, "heat_carriers": {"median_free_path_nm": 6.6, "median_speed_km_per_s": 3.1, "median_lifetime_ps": 1.9, "percent_of_heat_capacity_that_carries_half_the_heat": 6.6}, "heat_carriers_along_the_best_direction": {"median_speed_km_per_s": 3.5, "median_lifetime_ps": 2.1, "percent_of_heat_capacity_that_carries_half_the_heat": 3.5}, "heat_carriers_along_the_worst_direction": {"median_speed_km_per_s": 1.1, "median_lifetime_ps": 2.8, "percent_of_heat_capacity_that_carries_half_the_heat": 0.78}, "frequency_below_which_heat_is_carried_cm-1": {"50%": 112, "90%": 254}, "percent_of_heat_by_frequency_cm-1": {"0 to 50": 22, "50 to 100": 24, "100 to 150": 21, "150 to 200": 10, "200 to 250": 11, "250 to 300": 4, "300 to 350": 2, "350 to 400": 1, "over 400": 4}, "percent_of_heat_by_branch": {"1": 10, "2": 9, "3": 5, "4": 11, "5": 10, "6": 9, "7 to 15": 47}, "modes_that_carry_the_most_heat": [{"branch": 5, "at": "q = (1/19, 1/13, 1/5)", "equivalent_wavevectors": 8, "frequency_cm-1": 52, "speed_km_per_s": 4.3, "lifetime_ps": 4.0, "percent_of_heat": 0.4}, {"branch": 6, "at": "q = (2/19, 1/13, 1/5)", "equivalent_wavevectors": 8, "frequency_cm-1": 82, "speed_km_per_s": 5.5, "lifetime_ps": 2.3, "percent_of_heat": 0.4}, {"branch": 8, "at": "q = (4/19, 1/13, 2/5)", "equivalent_wavevectors": 8, "frequency_cm-1": 148, "speed_km_per_s": 5.1, "lifetime_ps": 2.7, "percent_of_heat": 0.4}, {"branch": 2, "at": "q = (0, 1/13, 0)", "equivalent_wavevectors": 2, "frequency_cm-1": 6, "speed_km_per_s": 1.1, "lifetime_ps": 160, "percent_of_heat": 0.4}, {"branch": 4, "at": "q = (0, 1/13, 1/5)", "equivalent_wavevectors": 4, "frequency_cm-1": 35, "speed_km_per_s": 4.2, "lifetime_ps": 4.7, "percent_of_heat": 0.3}, {"branch": 6, "at": "q = (2/19, 2/13, 1/5)", "equivalent_wavevectors": 8, "frequency_cm-1": 83, "speed_km_per_s": 5.1, "lifetime_ps": 2.4, "percent_of_heat": 0.3}, {"branch": 8, "at": "q = (4/19, 2/13, 2/5)", "equivalent_wavevectors": 8, "frequency_cm-1": 148, "speed_km_per_s": 4.8, "lifetime_ps": 2.8, "percent_of_heat": 0.3}, {"branch": 1, "at": "q = (1/19, 0, 0)", "equivalent_wavevectors": 2, "frequency_cm-1": 7, "speed_km_per_s": 1.1, "lifetime_ps": 120, "percent_of_heat": 0.3}], "heat_capacity_weighted_anharmonic_linewidth_percent_of_frequency": 5.9, "cubic_forces_at_classical_thermal_displacements_percent_of_harmonic": 22, "four_phonon_percent_of_heat_carrying_phonons_scattering": 24, "tunnelling_percent_of_conductivity": 5}, "ground_state": {"method": "r²SCAN", "program": "dft", "energy_above_hull_meV_per_atom": 33, "magnetic_order": "none"}, "notes_on_the_results": {"notes": ["The conductivity would be 47% higher without four-phonon scattering, and 9% lower in the relaxation-time approximation.", "Tunnelling isn't calculated again for the mean values without four-phonon scattering, with one isotope of each element and in grains, but is held at 0.24 W/(m K).", "By the fitted force constants, the lowest optical mode at Γ is 36 cm⁻¹, moving the atoms mostly along a, with 47% of its kinetic energy on Pd, 39% on Ag and 14% on O; and the lowest mode of the waves that double the cell, at the zone-boundary point q = (0, 0, 1), is 13 cm⁻¹, moving the atoms mostly along a, with 100% of its kinetic energy on Ag. Under 40 cm⁻¹ the fit can be off by tens of cm⁻¹, and can hide a weak instability.", "At 300 K its phonons are strongly damped. Heat then also shifts their frequencies, which is left out, and can change the value by a third or more.", "A separate calculation of its harmonic spectrum, by frozen waves, found no imaginary mode at its own wavevectors."]}, "run_times": {"this_property": ["Drawing of randomly displaced supercells: 1 s on 4 vCPUs (AMD EPYC).", "r²SCAN single point, 142 runs: from 9 s (20 atoms, 60 k-points) to 39 s (30 atoms, 96 k-points) on 16 vCPUs (AMD EPYC), summing to 43 min.", "phono3py and FourPhonon, phonon Boltzmann transport with three-phonon scattering and randomly sampled four-phonon processes, after a fit of force constants to given forces (5 atoms, 2,470 three-phonon q-points): 4.8 min on 16 vCPUs (Intel Xeon).", "Together these used 13 vCPU-hours."]}}